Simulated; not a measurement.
{"formula": "VRu", "space_group": "Pm-3m", "property": "plasma frequency and Fermi velocity", "method": {"name": "r²SCAN", "program": "The DFT code and BoltzTraP2 26.3.1", "known_error": "In our tests on 28 metals, its plasma frequencies missed the measured ones by 13% in the median and were mostly too high, most of all in the magnets Fe and FeSn, at 1.7 and 2.6 times the measured."}, "notes": ["BoltzTraP2 interpolated the bands from 624 irreducible k-points. The sums over the Fermi surface are at 300 K, without spin–orbit coupling. The plasma frequency is Drude's, unscreened. All electrons are taken to have one mean free path λ, which isn't calculated. Correlations that make electrons heavier are left out.", "These are the figures of the magnetic order that is given, and can change much with that order.", "The remaining notes are on the crystal's structure and ground state.", "A real form can lie above another if it is made at high pressure or temperature. DFT can also misrank two forms, as r²SCAN puts rutile above anatase, and hcp Co above bcc.", "r²SCAN can give a metal moments that are too large, or that the real one lacks, and can choose the wrong order."], "structure": {"cell": {"a": 2.996}, "sites": [["V", "1a", 0, 0, 0], ["Ru", "1b", 0.5, 0.5, 0.5]], "relaxed_in": "r²SCAN", "starting_structure": "a measured one from the Crystallography Open Database"}, "values": {"plasma_frequency_eV": 6.6, "rms_fermi_velocity_1e5_m_per_s": 4.81, "resistivity_times_mean_free_path_1e-16_ohm_m2": 5.82, "spin_polarisation_of_current_percent": 48}, "ground_state": {"method": "r²SCAN", "program": "dft", "energy_above_hull_meV_per_atom": 17, "magnetic_order": "ferromagnetic"}, "notes_on_the_results": {"notes": ["The mean plasma frequency is 5.69 eV for the majority spin and 3.36 eV for the minority spin, which add in squares. In these sums the two spins have 0.82 and 0.15 states per eV and atom, with root-mean-square velocities of 4.50 and 6.31 × 10⁵ m/s. With one relaxation time, the current's spin polarisation is 48%, in favour of the majority spin.", "The remaining notes are on the crystal's structure and ground state.", "The crystal's relaxation began in space group P4/mmm with 2 atoms in the primitive cell, and ended within 0.03 Å of the higher symmetry of space group Pm-3m.", "Another structure of this formula, one from OQMD in space group Pmma, lies 6 meV per atom below the crystal."]}, "run_times": {"this_property": ["r²SCAN single point with band energies, 3 runs (2 atoms, 7,680 k-points, spin-polarised): from 24 s (bands at 250 k-points) to 28 s (bands at 624 k-points) on 4 vCPUs (AMD EPYC), summing to 76 s.", "BoltzTraP2, band interpolation and Boltzmann transport, 2 runs (2 atoms, 11 bands): 18 s (250 irreducible k-points) and 22 s (624 irreducible k-points) on 4 vCPUs (Intel Xeon).", "Together these used 7.7 vCPU-minutes."]}}